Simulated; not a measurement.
{"formula": "MnTe6O13", "space_group": "R-3", "property": "magnetic ordering temperature, exchange couplings and magnons", "method": {"name": "r²SCAN+U (U = 1.7 eV on Mn) fit to collinear orders' energies, with a classical Monte Carlo", "program": "The DFT code and UppASD 6.0.2", "known_error": "On oxides and fluorides with a U it was mostly too low, and came within a quarter of the measured ordering temperature for 7 of 9 in our first test but only 1 of 11 in a second, where it gave 0.1 to 2 times the measured one, and it was far too high for a ferromagnetic iodide."}, "notes": ["The couplings are from the energies of collinear orders, with the relaxed crystal held. 10 runs were made, in cells of up to 80 atoms. The k-meshes have 12 to 27 points.", "The magnons are from linear spin-wave theory without anisotropy.", "The Curie–Weiss temperature is much rougher than an ordering temperature, and can have the wrong sign where couplings compete.", "A coupling's neighbours are the number of such pairs that an atom of its first site has, on average.", "With the same couplings, quantum spins S would have mean-field and Curie–Weiss temperatures (S + 1)/S times as large as these classical ones.", "With a U the couplings and magnons may still be too strong. Classical spins order too low, which can hide that in the temperature.", "The values leave out spin–orbit coupling.", "The remaining notes are on the crystal's structure and ground state.", "In our tests on oxides of divalent Mn or Ni, the gap in r²SCAN with a U was mostly too narrow, by up to 1.8 eV.", "r²SCAN+U can choose the wrong magnetic order, or give one to a crystal that really has none."], "values": {"neel_temperature_K": 11, "mean_field_temperature_K": 15, "curie_weiss_temperature_K": -15, "model_keeps_the_order": true, "magnon_bandwidth_meV": 1.6, "fastest_magnon_speed_km_per_s": 1.0, "slowest_magnon_speed_km_per_s": 0.74, "mean_spins_with_what_they_induce_μB": {"Mn": 5.0}, "chief_couplings": [{"pair": "Mn–Mn", "distance_Å": 6.64, "neighbours": 3, "spins": "opposed", "J_meV": -0.45}, {"pair": "Mn–Mn", "distance_Å": 6.88, "neighbours": 3, "spins": "opposed", "J_meV": -0.88}]}, "structure": {"cell": {"a": 10.28, "c": 19.419}, "sites": [["Mn", "6c", 0, 0, 0.2435], ["Te", "18f", 0.0604, 0.231, 0.9083], ["Te", "18f", 0.0839, 0.2372, 0.4032], ["O", "6c", 0, 0, 0.4098], ["O", "18f", -0.0006, 0.7481, 0.4461], ["O", "18f", 0.0492, 0.1962, 0.8141], ["O", "18f", 0.0537, 0.1816, 0.0711], ["O", "18f", 0.0884, 0.8819, 0.3077]], "relaxed_in": "r²SCAN+U (U = 1.7 eV on Mn)", "starting_structure": "a measured one from the Crystallography Open Database"}, "ground_state": {"method": "r²SCAN+U", "program": "dft", "energy_above_hull_meV_per_atom": 0, "magnetic_order": "antiferromagnetic"}, "notes_on_the_results": {"notes": ["They are fitted to E = −Σ J e·e over pairs of unit vectors, so a positive J favours parallel spins. There are 3 couplings, out to 8.8 Å, which take in those of longer bonds. Of the couplings, 1 is too small to tell from none, and taken as none. The fit misses the energies by 0.02 meV per spin, where those energies span 4.0 meV per spin.", "All of one atom's couplings add up to: Mn +3.99 meV. In such a sum each counts as positive where it favours this order. In the model, parallel spins lie 4.0 meV per spin above this order, with the structure held.", "In the model this order is stable against every small turn, so no spiral, canting or other order lies lower."]}, "run_times": {"this_property": ["r²SCAN+U single point, 10 runs (spin-polarised): from 13 s (40 atoms, 3×3×3 k-mesh) to 46 s (80 atoms, 12 k-points) on 16 vCPUs (AMD EPYC), summing to 4.8 min.", "UppASD, classical Heisenberg Monte Carlo temperature scan with the model's ground state and spin waves (2 spins and 6 couplings per cell, supercells of some thousands of spins): 16 s on 16 vCPUs (AMD EPYC).", "Together these used 82 vCPU-minutes."]}}